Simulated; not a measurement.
{"formula": "CuI", "space_group": "F-43m", "property": "the thermal expansion, the Grüneisen parameter, and the volume and bulk modulus when warm", "method": {"name": "quasi-harmonic phonons, starting from the crystal as relaxed in r²SCAN+rVV10", "program": "The DFT code; the learned potential PET-OMAD; the learned potential PET-MAD; the learned potential PET-OMat", "settings": {"functional": "r2SCAN", "axes": false}, "run_in": "r²SCAN+rVV10", "by_quantity": ["bulk modulus: r²SCAN+rVV10, Reuss's bound at 300 K", "Grüneisen parameter, linear thermal expansion: r²SCAN+rVV10, quasi-harmonic to first order, at 300 K", "heat capacity: r²SCAN+rVV10, quasi-harmonic to first order, at constant pressure, with the electrons' part, if any, at 300 K", "mean linear thermal expansion: r²SCAN+rVV10, quasi-harmonic to first order"], "in_general": "Phonons at a few wavevectors are calculated with the crystal pulled and pushed, after relaxing it in the chosen functional. Grüneisen's relation gives the expansion, at the volume of 0 K. Further anharmonicity and magnetic disorder are left out. For 50 simple crystals at 300 K, PBEsol and r²SCAN were typically 5–10% off measurement, and one time in ten a quarter off (Adachi, 2009; Corruccini and Gniewek, 1961; others). The DFT code gives the forces and stresses. Our own scripts take the compliance and the phonons by finite differences, and sum over the modes. Learned potentials, on structures that they relaxed, usually guide the choice of wavevectors and swelling.", "caveats": ["Learned potentials only chose its wavevectors and screened its stability.", "Here the full approximation takes each frequency as a straight line in the strain. In our test on seven cubic crystals, a fifth to a third of its rise over the first-order value came from that simplification.", "This first-order formula was chosen here over the full quasi-harmonic one because it matched measured expansions better, and this crystal may have been among those compared."]}, "caution": "Some of these results are doubtful; see the notes after them.", "values": {"mean_linear_thermal_expansion_at_300_K_by_r²SCAN+rVV10_in_10⁻⁶/K": 14.8, "mean_linear_thermal_expansion_from_300_to_1000_K_by_r²SCAN+rVV10_in_10⁻⁶/K": 15.3, "mean_Grüneisen_parameter_at_300_K_by_r²SCAN+rVV10": 1.38, "thermal_pressure_coefficient_at_300_K_by_r²SCAN+rVV10_in_MPa/K": 2.08, "Reuss_bulk_modulus_at_300_K_by_r²SCAN+rVV10_in_GPa": "44.6 (and 47.6 at 0 K without vibrations)", "heat_capacity_at_constant_pressure_at_300_K_by_r²SCAN+rVV10_in_J/(K·mol_of_atoms)": 24.8, "volume_at_300_K_with_vibrations_by_r²SCAN+rVV10_in_Å³_per_atom": "27.13 (and 26.74 without them)", "mean_linear_thermal_expansion_at_300_K_in_the_full_quasi-harmonic_approximation_by_r²SCAN+rVV10_in_10⁻⁶/K": 16.6, "share_of_the_positive_part_of_the_expansion_at_300_K_that_modes_with_a_negative_Grüneisen_parameter_cancel_by_r²SCAN+rVV10_in_%": 11}, "structure": {"cell": {"a": 5.981}, "sites": [["Cu", "4a", 0, 0, 0], ["I", "4c", 0.25, 0.25, 0.25]], "relaxed_in": "r²SCAN+rVV10", "starting_structure": "a measured one from the Crystallography Open Database"}, "notes_on_the_results": {"notes": ["Thermal expansion, quasi-harmonic to first order, in the DFT code with r²SCAN+rVV10. The phonons are frozen waves at 6 special wavevectors, in supercells of up to 12 atoms, with the crystal pulled and pushed by up to 0.8%. As a check, a set that samples the zone more coarsely (5 special wavevectors, in supercells of up to 8 atoms) gives a mean coefficient of 15.0 × 10⁻⁶/K and a mean Grüneisen parameter of 1.39. Both sets were chosen by the learned potentials PET-OMAD and PET-MAD, which give 12.5 and 16.9 × 10⁻⁶/K for the mean coefficient, on structures that the potentials relaxed and DFT didn't.", "At 300 K the mean linear coefficient is 14.8 × 10⁻⁶/K. The mean coefficient is 10.8 at 100 K, 14.1 at 200 K, 15.1 at 400 K, 15.2 at 500 K, 15.4 at 700 K and 15.4 at 1000 K, and averages 15.3 from 300 to 1000 K. By 1300 K its mean length has changed by over 1.7%, beyond which this first-order theory isn't trusted. At face value, and if the crystal stays solid, it gives 15.4 at 1300 K. The modes and the stiffness are kept as at 0 K, so a real crystal's coefficient usually rises further when hot.", "At 300 K the coefficient is the mean Grüneisen parameter, 1.38, times the heat capacity, 1.50 J/(K cm³), over three times the bulk modulus, 46.6 GPa by Reuss's bound, all at the volume that zero-point motion gives at 0 K. The first two multiply to the thermal pressure coefficient, by which the pressure rises at fixed volume: 2.08 MPa/K. The full quasi-harmonic approximation, which lets the crystal soften as it swells, gives 16.6 × 10⁻⁶/K, and in insulators tends to overshoot. Here the full approximation takes each frequency as a straight line in the strain. In our test on seven cubic crystals, a fifth to a third of its rise over the first-order value came from that simplification.", "The lowest third of the modes, at 46 cm⁻¹ on average and with 53% of their kinetic energy on I, have a Grüneisen parameter of −0.43, and add −1.6 × 10⁻⁶/K to the mean coefficient. For the middle third (120 cm⁻¹, 53% on Cu) those are 1.98 and 7.1, and for the highest (148 cm⁻¹, 50% on I) 2.65 and 9.4. In the coarser set of wavevectors the parameters differ from these by up to 0.05, and the frequencies by up to 3%. Modes with a negative Grüneisen parameter cancel 11% of what the rest adds. In the coarser set that share is 12%.", "Zero-point motion changes the static crystal's volume by +0.49%, and warming to 300 K by a further +0.96%, which makes 27.13 Å³ per atom. That takes the bulk modulus from the static crystal's 47.6 GPa to 44.6. The heat capacity at 300 K is 24.3 J/(K·mol of atoms) at constant volume, and 24.8 at constant pressure.", "The calculated modes' frequencies follow, in cm⁻¹ at the volume of 0 K, with each one's Grüneisen parameter under an even pressure in brackets. At q = (1/6, 1/6, 1/6), which stands for 7.4% of the zone: 2 × 22 (−0.68), 55 (1.40), 2 × 138 (2.82), 150 (2.16). At L, which stands for 3.7% of the zone: 2 × 35 (−1.60), 110 (1.33), 2 × 143 (2.83), 148 (2.31). At q = (1/2, 1/6, 1/6), which stands for 22.2% of the zone: 40 (−0.86), 44 (−0.01), 87 (1.60), 143 (2.69), 143 (2.83), 150 (2.23). At q = (1/2, 1/2, 1/6), which stands for 22.2% of the zone: 38 (−1.04), 54 (0.15), 102 (1.52), 142 (2.40), 143 (2.83), 152 (2.55). At q = (5/6, 1/6, 1/6), which stands for 22.2% of the zone: 47 (−1.12), 56 (−0.18), 116 (1.90), 137 (2.05), 148 (2.82), 152 (2.68). At q = (5/6, 1/2, 1/6), which stands for 22.2% of the zone: 50 (−0.50), 62 (0.29), 113 (1.78), 134 (2.14), 148 (2.81), 155 (2.64). Here q is in the reciprocal axes of the conventional cell.", "In DFT the crystal is stable at the wavevectors that were calculated, near the volume that zero-point motion gives it, and hasn't been tested elsewhere. It is stable throughout the zone in the learned potentials PET-OMAD, PET-MAD and PET-OMat, on structures that the potentials relaxed and DFT didn't. Left out are defects, melting and other changes of phase, and any anharmonicity beyond the modes' shift with strain."]}, "run_times": {"this_calculation": ["The learned potential PET-OMAD, relaxation, and quasi-harmonic phonons in supercells (2-atom unit cell): 22 s on 4 vCPUs (AMD EPYC).", "The learned potential PET-MAD, relaxation, and quasi-harmonic phonons in supercells (2-atom unit cell): 29 s on 4 vCPUs (AMD EPYC).", "The learned potential PET-OMat, relaxation, and quasi-harmonic phonons in supercells (2-atom unit cell): 21 s on 4 vCPUs (AMD EPYC).", "r²SCAN+rVV10 single point, 20 runs: from 5 s (2 atoms, 432 k-points) to 6.6 min (8 atoms, 120 k-points) on 4 vCPUs (Intel Xeon), summing to 37 min.", "r²SCAN+rVV10 single point, 44 runs: from 46 s (8 atoms, 120 k-points) to 4.6 min (12 atoms, 90 k-points) on 16 vCPUs (Intel Xeon), summing to 95 min.", "Together these used 28 vCPU-hours."]}}